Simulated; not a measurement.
{"formula": "Bi4CoFe3O12", "space_group": "P1", "property": "band gap", "method": {"name": "HSE06, without phonons or spin–orbit coupling, but for the values that name the coupling", "program": "dft", "known_error": "In our tests on 44 magnetic insulators of 3d metals, HSE06 missed the measured gap, mostly an edge of absorption, by 0.7 eV on average, and was usually too wide."}, "notes": ["Whether the gap is direct is left open, since the calculated cell is nearly 2 copies of a smaller one, whose bands it folds together.", "Excitations within a partly filled d shell can absorb light far below this gap.", "That is with the moments along c, and is only an estimate, since a magnet's band edges may be other states in the two methods.", "The remaining notes are on the crystal's structure and ground state.", "r²SCAN+U can choose the wrong magnetic order, or give one to a crystal that really has none."], "structure": {"cell": {"a": 5.619, "b": 5.575, "c": 9.668, "alpha": 89.57, "beta": 72.93, "gamma": 60.64}, "sites": [["Bi", "1a", 0, 0, 0], ["Bi", "1a", -0.0147, 0.5096, 0.5091], ["Bi", "1a", 0.4948, 0.2516, 0.7533], ["Bi", "1a", 0.4932, 0.7511, 0.2515], ["Co", "1a", 0.1567, 0.9204, 0.6416], ["Fe", "1a", 0.1558, 0.421, 0.1454], ["Fe", "1a", 0.661, 0.6697, 0.8926], ["Fe", "1a", 0.6531, 0.1712, 0.3932], ["O", "1a", 0.3515, 0.5596, 0.9935], ["O", "1a", 0.3609, 0.8838, 0.7857], ["O", "1a", 0.3432, 0.0462, 0.4931], ["O", "1a", 0.3559, 0.0297, 0.0545], ["O", "1a", 0.3491, 0.5162, 0.5606], ["O", "1a", 0.347, 0.3896, 0.2908], ["O", "1a", 0.8562, 0.341, 0.7414], ["O", "1a", 0.8529, 0.5099, 0.0371], ["O", "1a", 0.8468, 0.8443, 0.2417], ["O", "1a", 0.8471, 0.3713, 0.3065], ["O", "1a", 0.8459, 1, 0.5373], ["O", "1a", 0.8638, 0.8662, 0.803]], "relaxed_in": "r²SCAN+U (U = 2.3 eV on Co and 2.5 eV on Fe)", "starting_structure": "a calculated one from the Alexandria database"}, "values": {"band_gap_eV": 2.63, "gap_type": null, "least_direct_gap_eV": null, "band_gap_with_spin_orbit_eV": 2.6, "sizes_of_the_largest_moments_within_atomic_spheres_μB": {"Fe": 3.94, "Co": 2.97, "O": 0.16}}, "ground_state": {"method": "r²SCAN+U", "program": "dft", "energy_above_hull_meV_per_atom": 26, "band_gap_eV": 1.57, "band_gap_with_spin_orbit_eV": 1.54, "magnetic_order": "ferrimagnetic", "kind_of_order_is_decided_in_this_method": false}, "notes_on_the_results": {"notes": ["The gap with spin–orbit coupling is HSE06's, less the 0.03 eV that the coupling takes from the gap in r²SCAN+U on this structure."]}, "run_times": {"this_property": ["HSE06 single point with band energies (20 atoms, 32 k-points, bands at 5 k-points, spin-polarised): 2.7 min on 16 vCPUs (AMD EPYC)."]}}